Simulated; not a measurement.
{"formula": "Cd4TeSe3", "space_group": "P-43m", "property": "Raman spectrum", "method": {"name": "harmonic modes at Γ, from force constants by displacements in r²SCAN+rVV10, and Born charges and Raman tensors by perturbation theory in r²SCAN, with Placzek's formula for a powder's areas at 532 nm and 300 K, off resonance", "program": "The DFT code, with our own scripts for the modes, their symmetries and their areas", "known_error": "In our tests on 40 insulators, half of 110 measured Raman lines were met within 1.4%, and nine in ten within 7%; the line of largest area was the one that is measured strongest in 8 of 10 crystals (whose spectra we took from memory), and no efficiency was set against a measured one."}, "notes": ["Strongest means of largest area. Widths aren't calculated, and a narrow line may stand taller.", "Only a few kinds of bond are examined in naming a mode's motion, so it may also stretch others.", "The values leave out spin–orbit coupling.", "The remaining notes are on the crystal's structure and ground state.", "Without spin–orbit coupling, a narrow gap in r²SCAN+rVV10 of a compound of Sb, Te, Hg or Tl can be too wide as well as too narrow.", "With spin–orbit coupling a gap in r²SCAN+rVV10 is usually too narrow, so it needn't be nearer the real one than the gap without."], "caution": "Some of these results are doubtful; see the notes after them.", "values": {"lines_allowed_by_symmetry": 6, "strongest_line_cm-1": 139, "strongest_line_percent_of_area": 80, "strongest_line_efficiency_1e-9_per_cm_per_sr": 530, "total_efficiency_1e-9_per_cm_per_sr": 670, "lines": [{"frequency_cm-1": 37, "symmetry": "T2", "area_percent_of_strongest": null, "kinetic_energy_and_motion": "Cd 66%, Te 21%"}, {"frequency_cm-1": 137, "symmetry": "E", "area_percent_of_strongest": "<1", "kinetic_energy_and_motion": "Cd 100%"}, {"frequency_cm-1": 139, "symmetry": "A1", "area_percent_of_strongest": 100, "kinetic_energy_and_motion": "Cd 100%; stretches Cd–Te"}, {"frequency_cm-1": 152, "symmetry": "T2", "area_percent_of_strongest": 3, "kinetic_energy_and_motion": "Te 56%, Cd 37%; stretches Cd–Te"}, {"frequency_cm-1": 166, "symmetry": "T2", "area_percent_of_strongest": 21, "kinetic_energy_and_motion": "Se 76%, Cd 20%; stretches Cd–Se"}, {"frequency_cm-1": 175, "symmetry": "T2", "area_percent_of_strongest": 2, "kinetic_energy_and_motion": "Se 75%, Cd 22%; stretches Cd–Se"}], "optical_modes_by_where_symmetry_allows_them": {"Raman": "A1 + E", "Raman and infrared": "4T2", "neither Raman nor infrared": "2T1"}, "mean_electronic_permittivity": 6.86}, "structure": {"cell": {"a": 6.206}, "sites": [["Cd", "4e", 0.2589, 0.2589, 0.2589], ["Te", "1a", 0, 0, 0], ["Se", "3c", 0, 0.5, 0.5]], "relaxed_in": "r²SCAN+rVV10", "starting_structure": "an ordered model of a disordered alloy, made by putting other elements into a structure from the Materials Project or the Crystallography Open Database and relaxing it with the learned potential PET-OMat"}, "ground_state": {"method": "r²SCAN+rVV10", "program": "dft", "energy_above_hull_meV_per_atom": 11, "magnetic_order": "none"}, "notes_on_the_results": {"notes": ["Its lines under 50 cm⁻¹ aren't counted among the strongest, in the shares or in the efficiencies. They lie close to the laser's own line, and their areas go nearly as the inverse square of an unsure frequency. As calculated, and in percent of the strongest line above 50 cm⁻¹, the area is 17 at 37 cm⁻¹.", "In the vibration at 139 cm⁻¹, with the largest move of an atom taken as 0.1 Å, the first-order changes of length include +0.03 Å for Cd–Se (2.66 Å long) and −0.10 Å for Cd–Te (2.78 Å long).", "With a least direct gap of only 0.93 eV in r²SCAN+rVV10, the Raman strengths are rough, and in our test a gap of 1.2 eV gave ZnO the wrong strongest line. They grow fast as a gap narrows, so any error in the gap shows in them, and a laser of 2.33 eV that is near the real gap, or above it, gives other strengths, by resonance.", "Polar modes are given at their transverse frequencies, with only the Raman area that is scattered within about 15 cm⁻¹ of those. Their longitudinal and oblique waves scatter at other frequencies, up to 198 cm⁻¹, and are left out of the lines, the total and the shares.", "A separate calculation of its harmonic spectrum, by frozen waves, found no imaginary mode at its own wavevectors."]}, "run_times": {"this_property": ["r²SCAN+rVV10 finite-difference Γ-point phonons with their ground state (8 atoms, 5×5×5 k-mesh): 31 s on 16 vCPUs (AMD EPYC).", "r²SCAN DFPT permittivity and Born charges with their ground state (8 atoms, 5×5×5 k-mesh, 7×7×7 k-mesh for the density and further k-points of its own for the field's response): 64 s on 16 vCPUs (AMD EPYC).", "r²SCAN DFPT Raman tensors and χ⁽²⁾ with their ground state (8 atoms, 4×4×4 k-mesh, 9×9×9 k-mesh for the density and further k-points of its own for the field's response): 4.8 min on 16 vCPUs (AMD EPYC).", "Together these used 1.7 vCPU-hours."]}}